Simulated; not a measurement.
{"formula": "ScCl3", "space_group": "R-3", "property": "relaxed structure and ground state", "method": {"name": "revPBE+D3", "program": "dft", "in_general": "The crystal is relaxed with density functional theory in a plane-wave PAW code, using revPBE+D3, with spin. That is revPBE, a GGA functional, with the D3(BJ) correction for dispersion forces. DFT starts from a learned potential's guess (PET-MAD or PET-OMat) where that lies near the starting structure, and from the starting structure too where the guess goes far. A few collinear magnetic orders are tried wherever a moment survives, and the relaxation keeps the starting symmetry unless such an order lowers it. All this is at 0 K, for perfectly ordered crystals, without zero-point energy, spin–orbit coupling or a Hubbard U."}, "values": {"volume_Å3_per_atom": 25.16, "density_g_per_cm3": 2.5, "formation_energy_eV_per_atom": -2.259, "band_gap_eV": 3.63, "least_direct_gap_eV": 3.81, "magnetic_order": "none"}, "structure": {"cell": {"a": 6.321, "c": 17.451}, "sites": [["Sc", "6c", 0, 0, 0.1664], ["Cl", "18f", -0.0005, 0.3511, 0.581]], "relaxed_in": "revPBE+D3", "starting_structure": "a measured one from the Crystallography Open Database", "before_relaxation": {"space_group": "R-3", "cell": {"a": 6.378, "c": 17.79}, "sites": [["Sc", "6c", 0, 0, 0.1667], ["Cl", "18f", 0.001, 0.3457, 0.5791]]}}, "measured": ["Measured at 293 K: a = 6.378 Å and c = 17.790 Å (Acta Chemica Scandinavica, 1994; COD 1558410). The relaxed volume is 3.6% smaller. In the measured cell, the relaxed fractional coordinates put every atom within 0.06 Å of its measured place."], "notes_on_the_results": {"notes": ["Relaxed ScCl₃: space group R-3, 8 atoms in the primitive cell, 25.16 Å³ per atom, 2.50 g/cm³", "Neighbours: Sc has 6 Cl at 2.49 Å [ScCl₆ octahedron, angles 86 to 92°]. Cl has 2 Sc at 2.49 Å (94° apart). The shortest Sc–Sc distance is 3.65 Å.", "The strongest bonds, judged by their lengths, form layers, and the shortest contact between those is Cl–Cl at 3.63 Å.", "Formation energy: −2.259 eV per atom, from hcp Sc (space group P6_3/mmc) and Cl₂ molecules.", "Magnetism: no moments survive from a start with parallel spins.", "Band gap (revPBE+D3): 3.63 eV, indirect, from Γ to the zone-boundary point k = (0.5, 0, 0.5). The least direct gap is 3.81 eV, at the zone-boundary point k = (0.5, 0, 0.5). Here k is in the reciprocal axes of the conventional cell."]}, "run_times": {"this_calculation": ["revPBE+D3 single point (8 atoms, 50 k-points, spin-polarised): 8 s on 4 vCPUs (AMD EPYC).", "revPBE+D3 relaxation (8 atoms, 50 k-points, 7 steps): 19 s on 4 vCPUs (Intel Xeon).", "revPBE+D3 relaxation (8 atoms, 6×6×6 k-mesh, 2 steps): 4 s on 16 vCPUs (Intel Xeon).", "revPBE+D3 single point with band energies, 3 runs (8 atoms, 4×4×4 k-mesh): from 4 s (bands at 15 k-points) to 9 s (bands at 68 k-points) on 4 vCPUs (AMD EPYC), summing to 19 s.", "s-dftd3, D3 dispersion energies at several volumes (8 atoms): 1 s on 4 vCPUs (AMD EPYC).", "Together these used 4.2 vCPU-minutes."]}}